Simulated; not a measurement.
{"formula": "Y3Pt12Zn", "space_group": "P4/mmm", "property": "relaxed structure and formation energy", "method": {"name": "r²SCAN", "program": "our DFT code", "known_error": "On alloys and other crystals with few anions or none in our tests, it missed measured formation enthalpies by 0.05 eV per atom and volumes by 1.5% on average. Its competing phases and elements may have used any of our builds. Put on one zero, their energies agreed within 0.13 meV per atom in nine of ten, but about one magnetic run in fifty ended in another state."}, "notes": ["A learned potential took the relaxation's first steps, and DFT finished it. No distortion of lower symmetry was looked for, except any that an order of spins or orbitals brings, so the crystal may be unstable against one.", "The values with spin–orbit coupling rest on a further run, with no atom moved. All the others leave it out. In our tests on six compounds, our DFT code and VASP differed by 0.01 eV per atom on average in the coupling's effect on the formation energy.", "The hull is built from a list of measured and predicted phases of these elements, in the same method. Most of those were relaxed by a learned potential and then loosely by DFT, which in a few left the potential's cell as it was.", "In our tests the cohesive energies of 22 transition metals missed by 0.4 eV per atom on average, and a compound carries its elements' errors in proportion.", "The states at the Fermi level are averaged over about 0.1 eV.", "A label such as Y1 counts that element's sites, in the structure's order.", "The formation energy is relative to hcp Y (ferromagnetic in r²SCAN, unlike the real metal; the moments lower that metal by about 40 meV per Y atom), fcc Pt and hcp Zn.", "Our list of phases has no other structure of this formula, so none was compared."], "structure": {"cell": {"a": 4.06, "c": 16.102}, "sites": [["Y", "1a", 0, 0, 0], ["Y", "2g", 0, 0, 0.2573], ["Pt", "1c", 0.5, 0.5, 0], ["Pt", "1d", 0.5, 0.5, 0.5], ["Pt", "2h", 0.5, 0.5, 0.2575], ["Pt", "4i", 0, 0.5, 0.1286], ["Pt", "4i", 0, 0.5, 0.3867], ["Zn", "1b", 0, 0, 0.5]], "relaxed_in": "r²SCAN", "before_relaxation": {"source": "a calculated one from the Alexandria database", "space_group": "P4/mmm", "cell": {"a": 4.1, "c": 16.174}, "sites": [["Y", "1a", 0, 0, 0], ["Y", "2g", 0, 0, 0.2567], ["Pt", "1c", 0.5, 0.5, 0], ["Pt", "1d", 0.5, 0.5, 0.5], ["Pt", "2h", 0.5, 0.5, 0.2575], ["Pt", "4i", 0, 0.5, 0.1284], ["Pt", "4i", 0, 0.5, 0.3863], ["Zn", "1b", 0, 0, 0.5]]}}, "values": {"formation_energy_eV_per_atom": -0.879, "energy_above_hull_meV_per_atom": 6, "cohesive_energy_eV_per_atom": 6.0, "band_gap_eV": 0.0, "states_at_fermi_level_per_eV_per_atom": 0.76, "unenhanced_sommerfeld_coefficient_mJ_per_K2_per_mol_of_atoms": 1.78, "density_g_per_cm3": 16.72, "volume_Å3_per_atom": 16.59, "magnetic_order": "none", "formation_energy_with_spin_orbit_eV_per_atom": -0.839, "band_gap_with_spin_orbit_eV": 0.0, "states_at_fermi_level_with_spin_orbit_per_eV_per_atom": 0.71, "dimensions_of_bonding": 3, "is_polar": false, "nearest_neighbours_Å": {"Pt–Pt": 2.73, "Pt–Zn": 2.73, "Y–Pt": 2.87}, "neighbours": {"Y1 and Y2": "12 Pt at 2.87 to 2.91 Å [cuboctahedron]", "Pt1 and Pt3": "4 Y at 2.87 Å and 8 Pt at 2.90 to 2.91 Å [cuboctahedron]", "Pt2": "8 Pt at 2.73 Å and 4 Zn at 2.87 Å [cuboctahedron]", "Pt4": "8 Pt (4 at 2.87 and 4 at 2.90 Å) and 4 Y at 2.90 Å [cuboctahedron]", "Pt5": "8 Pt (2 at 2.73, 4 at 2.87 and 2 at 2.91 Å), 2 Zn at 2.73 Å and 2 Y at 2.91 Å [cuboctahedron]", "Zn": "12 Pt (8 at 2.73 and 4 at 2.87 Å) [cuboctahedron]"}, "shortest_distances_of_other_pairs_Å": {"Y–Zn": 3.91}, "lowest_mixture_of_other_formulas": [{"formula": "YPt3", "space_group": "Pm-3m", "share_of_atoms": 0.5, "formation_energy_eV_per_atom": -1.057, "structure_is_from": "the Materials Project"}, {"formula": "YPt5", "space_group": "P6/mmm", "share_of_atoms": 0.375, "formation_energy_eV_per_atom": -0.741, "structure_is_by_analogy": true}, {"formula": "PtZn", "space_group": "P4/mmm", "share_of_atoms": 0.125, "formation_energy_eV_per_atom": -0.632, "structure_is_from": "the Materials Project"}], "energy_above_that_mixture_meV_per_atom": 6}, "notes_on_the_results": {"notes": ["The relaxed crystal is itself among the listed phases, one from Alexandria.", "No lower state came from starting with parallel or opposed spins."]}, "run_times": {"relaxation_and_ground_state": ["The learned potential PET-MAD, first guess at the structure, which DFT may not use (16 atoms): 14 s on 4 vCPUs (Intel Xeon).", "Our DFT code, r²SCAN single point, 8 runs (16 atoms): from 22 s (144 k-points, light settings) to 70 s (144 k-points, spin-polarised, light settings) on 4 vCPUs (Intel Xeon), summing to 6.0 min.", "Our DFT code, r²SCAN single point, 3 runs: from 13 s (16 atoms, 768 k-points) to 32 s (32 atoms, 72 k-points, spin-polarised, light settings) on 16 vCPUs, summing to 63 s.", "Our DFT code, r²SCAN relaxation (16 atoms, 243 k-points, 4 steps): 8 s on 16 vCPUs (AMD EPYC).", "Our DFT code, r²SCAN single point with band energies (16 atoms, 196 k-points, bands at 103 k-points): 11 s on 16 vCPUs (AMD EPYC).", "Our DFT code, r²SCAN single point with density of states (16 atoms, 98 k-points, 784-point k-mesh for the density of states): 17 s on 16 vCPUs (Intel Xeon).", "Our DFT code, r²SCAN+SOC single point with density of states (16 atoms, 98 k-points, 784-point k-mesh for the density of states): 30 s on 16 vCPUs (AMD EPYC).", "Together these used 59 vCPU-minutes."]}}